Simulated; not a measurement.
{"formula": "Na3TbBi2S6", "space_group": "C2/m", "property": "refractive index and optical absorption", "method": {"name": "r²SCAN by independent particles, moved to HSE06's gap, without excitons, local fields, phonons or spin–orbit coupling", "program": "Our DFT code (and our DFT code for the ground state's spin–orbit coupling)", "known_error": "We have no test with 4f electrons held in the core, and in our tests on 54 other crystals with direct gaps over 1.2 eV, it missed the refractive index measured below the gap by 3% on average."}, "notes": ["If p, d or f levels of Bi form a band edge, spin–orbit coupling mixes them, which can brighten a weak or forbidden transition, though not one that parity forbids. The 4f electrons of Tb are held in the core, so every transition from or to them is missing, and the real crystal can absorb light below these onsets.", "The onsets share the error of HSE06's gap. In our tests on 56 compounds of Tl, Pb or Bi, HSE06 without spin–orbit coupling missed the measured gap by 0.5 eV on average, and was usually too wide.", "Coordinates of k are in the reciprocal axes of the conventional cell.", "The remaining notes are on the crystal's structure and ground state.", "Tb is calculated as trivalent, with its 4f electrons held in the core, so their moment and levels are left out. Its PAW file is pslibrary's, regenerated with an added f projector that was set by agreement with VASP.", "Without spin–orbit coupling, the gap in r²SCAN of a compound of Pb, Bi or Po can be far wider than the real one, as it is in PbTe and Bi₂Te₃.", "With spin–orbit coupling a gap in r²SCAN is usually too narrow, so it needn't be nearer the real one than the gap without."], "structure": {"cell": {"a": 6.99, "b": 12.109, "c": 7.074, "beta": 109.23}, "sites": [["Na", "2a", 0, 0, 0], ["Na", "4g", 0, 0.3294, 0], ["Tb", "2d", 0, 0.5, 0.5], ["Bi", "4h", 0, 0.1662, 0.5], ["S", "4i", 0.2512, 0, 0.7351], ["S", "8j", 0.2418, 0.3365, 0.7347]], "relaxed_in": "r²SCAN", "starting_structure": "a calculated one from the Alexandria database"}, "values": {"refractive_index_at_long_wavelengths": 2.63, "electronic_permittivity": 6.94, "refractive_index_at_589_nm": 2.86, "refractive_index_at_589_nm_by_polarisation": {"perpendicular to the ab plane": 2.67, "along a": 2.95, "along b": 2.96}, "birefringence_at_long_wavelengths": 0.207, "birefringence_at_589_nm": 0.282, "abbe_number": 9.0, "onset_of_direct_absorption_at_1_per_μm_eV": 3.3, "onset_above_band_gap_eV": 0.51, "onset_of_direct_absorption_at_10_per_μm_eV": 3.39, "direct_absorption_at_589_nm_per_μm": 0, "efficiency_of_an_ideal_solar_cell_0.5_μm_thick_by_direct_absorption_percent": 2.3}, "ground_state": {"method": "r²SCAN", "program": "Our DFT code, and our DFT code for spin–orbit coupling", "energy_above_hull_meV_per_atom": 0, "magnetic_order_without_4f_moments": "none"}, "notes_on_the_results": {"notes": ["Every transition is moved up by 0.33 eV, which makes the least direct gap 2.98 eV, as in HSE06. The band gap in HSE06 is 2.79 eV, and without phonons nothing is absorbed between the two.", "The transition across r²SCAN's least direct gap, at a point near k = (0.06, 0, 0.19), is weak: its Kane energy 2|p|²/m is 0.08 eV, as a mean over polarisations. The first transition at that point whose mean Kane energy is 1 eV or more lies 1.02 eV higher.", "Direct absorption that is under 1 per μm, but can still matter in a thick piece, begins at the least direct gap of 2.98 eV.", "The polarisations' onsets lie close together: their spread, from where one reaches 1 per μm to where all do, is 0.06 eV.", "Up to 10 eV, the mean ε₂, smoothed by 0.1 eV, has peaks of 17 at 4.6 eV and 6.6 at 7.4 eV.", "The mean indices, the absorption, its onsets and the efficiency are from n and k averaged over the three principal polarisations, whose permittivities are the eigenvalues of the complex tensor. The electronic permittivity is the mean of those eigenvalues in the static limit, and so needn't be the mean index squared.", "Sunlight (AM1.5G) offers 3.2 mA/cm² above the band gap of 2.79 eV, of which a film 500 nm thick on a mirror, with no reflection at its front, absorbs 1.0 by direct transitions. With only the radiative loss of a perfect absorber with that gap, a film's efficiency would be 2.3%.", "Spin–orbit coupling, which is left out, narrows the least direct gap by an estimated 0.64 eV, and may move the onsets by as much. The Abbe number would be lower, with the edge so near to blue light. A solar cell's efficiency could be far from this one. That estimate is from r²SCAN's gaps with and without the coupling, in our DFT code.", "The remaining notes are on the crystal's structure and ground state.", "The earlier builds can't add it with PAW files that hold 4f electrons in the core. The two runs' gaps are 1.82 eV with the coupling and 2.47 eV without it, and the gap that is given adds that change to the ground state's own."]}, "run_times": {"this_property": ["Our DFT code, HSE06 single point with band energies (12 atoms, 36 k-points, bands at 8 k-points): 2.8 min on 16 vCPUs (Intel Xeon).", "Our DFT code, r²SCAN single point with independent-particle optics (12 atoms, 4×4×4 k-mesh, 110 bands, k·p interpolation between the k-points): 1.7 min on 4 vCPUs (Intel Xeon).", "Our DFT code, r²SCAN single point with independent-particle optics (12 atoms, 4×4×4 k-mesh, 1 k-point for the optics, 29 empty bands): 32 s on 4 vCPUs (Intel Xeon).", "Together these used 54 vCPU-minutes."]}}